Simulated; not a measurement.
{"formula": "Zn8As5P", "space_group": "F-43m", "property": "electric field gradients and quadrupole couplings", "method": {"name": "r²SCAN", "program": "dft", "known_error": "In our tests on 74 crystals, 83 quadrupole couplings of various elements lay typically 10% from the measured ones, and within 25% four times in five, though small ones can be far off."}, "notes": ["The gradients are for atoms at rest. Vzz is the tensor's principal value of largest size. A coupling is the size of eQVzz/h, for the isotope's tabulated quadrupole moment Q (Stone, IAEA, INDC(NDS)-0833, 2021). A site's number counts its element's sites in the structure's order."], "caution": "Some of these results are doubtful; see the notes after them.", "values": {"sites": {"Zn1": {"Vzz_1e21_V_per_m2": -7.52, "asymmetry": 0.0, "isotope": "67Zn", "quadrupole_coupling_size_MHz": 22.2, "highest_NQR_line_MHz": 6.66}, "Zn2": {"Vzz_1e21_V_per_m2": -6.27, "asymmetry": 0.0, "isotope": "67Zn", "quadrupole_coupling_size_MHz": 18.5, "highest_NQR_line_MHz": 5.55}, "As1": {"Vzz_1e21_V_per_m2": 0.0}, "As2": {"Vzz_1e21_V_per_m2": 7.81, "asymmetry": 0.0, "Vzz_axis": "along ⟨111⟩", "isotope": "75As", "quadrupole_coupling_size_MHz": 58.7, "highest_NQR_line_MHz": 29.4}, "P": {"Vzz_1e21_V_per_m2": 0.0}}}, "structure": {"cell": {"a": 10.421}, "sites": [["Zn", "16e", 0.3785, 0.3785, 0.3785], ["Zn", "16e", 0.867, 0.867, 0.867], ["As", "4a", 0, 0, 0], ["As", "16e", 0.6235, 0.6235, 0.6235], ["P", "4c", 0.25, 0.25, 0.25]], "relaxed_in": "r²SCAN", "starting_structure": "a calculated one from the Alexandria database"}, "ground_state": {"method": "r²SCAN", "program": "dft", "energy_above_hull_meV_per_atom": 91, "magnetic_order": "none"}, "notes_on_the_results": {"notes": ["By Löwdin's projections, As2's p orbital along the axis of Vzz holds 1.41 electrons, and the two across it 1.57 each on average. These counts move charge from anions to cations, so they compare only between sites with like neighbours, and to about 0.03 electron. In our tests an imbalance of under 0.2 electron followed the gradient poorly.", "At Zn1 and Zn2, a coarser mesh of k-points may change the gradient by up to a quarter, or by 0.04 × 10²¹ V/m² where it is small."]}, "run_times": {"this_property": ["r²SCAN single point with electric field gradients, 2 runs (14 atoms): 39 s (9×9×9 k-mesh) and 47 s (7×7×7 k-mesh) on 4 vCPUs (Intel Xeon).", "r²SCAN single point (14 atoms, 7×7×7 k-mesh): 48 s on 4 vCPUs (Intel Xeon).", "Together these used 8.9 vCPU-minutes."]}}